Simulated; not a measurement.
{"subject": "a clean grain boundary", "material": "W (bcc)", "boundary": "Σ9 (7 7 10)/(-1 -1 14)[1-10] asymmetric tilt boundary", "method": "Plane-wave PAW DFT in our DFT code, at 0 K, without vibrations or spin–orbit coupling. The cell is a periodic bicrystal of 115 atoms, with two equivalent boundaries about 13 Å apart. r²SCAN relaxed its atoms (to 0.01 eV/Å, from a shaken start in place of the program's test for saddles) and its third vector, with the other two held at r²SCAN's bulk lattice. The boundary's energy is the bicrystal's excess over the perfect crystal, on the same k-points in the plane. The work of separation is the energy to part one boundary into two faces in the same repeat, so it has no plastic work and no larger reconstruction. The faces are as the cut leaves them, and may keep part of the boundary. r²SCAN relaxed the faces on a coarser mesh, and their energy is on the bicrystal's. The values in PBEsol and RPBE are single points on r²SCAN's structures, scaled evenly to each method's own bulk volume. The bicrystal's mesh has 56 k-points, a Gaussian smearing of 0.15 eV is extrapolated to none, and the smooth cutoff's middle is 450 eV in r²SCAN, 450 eV in PBEsol and 450 eV in RPBE. The search for lower electronic states was on for these energies.", "search": "Potentials only proposed the structures. 971 trials, many with annealing, varied the grains' slide and the boundary's number of atoms, in repeats of up to 2 coincidence cells. Most ran on the learned potential NEP89, and the learned potential PET-MAD ranked the best. The first two searches, which were independent, ended on the same energy. r²SCAN relaxed 4 candidates, and this is the lowest that ended soundly, or the simplest within 0.003 J/m² plus 0.7% of it. The cut is the weakest that the potential found among 94 flat and wavy ones, with the two weakest compared in r²SCAN.", "lab_check": "This sort missed its lab check, of clean boundaries in metals. The median of three of our higher-energy boundaries stood for a polycrystal. The energies were measured hot, and ours are at 0 K. Works of separation are unchecked.", "our_tests": "These are of samples from all our crystals. Of 62 boundaries searched again, about three times as long and from other seeds, 4 fell by 3 to 5% in energy and no other by over 1%. In 30, grains 1.7 times as thick changed the energy by 1.3% on average (at most 6.5%), and the excess volume by 0.03 Å (10% of its mean). Relaxing 13 again, with no symmetry and the program's own tolerances and test for saddles, left 12 within 0.5%, while one grain of the other transformed. On six, VASP's r²SCAN was within 3% of our DFT code's in the work of separation, and in the energy within 4%, or 0.003 J/m² for a twin of 0.02.", "geometry": {"disorientation_deg": 38.9, "lower_grain's_directions": {"x": "[1-10]", "y": "[55-7]"}, "r²SCAN_lattice_constants_A": [3.169, 3.169, 3.169], "in_series": ["the misorientation of the (114) twin, on other planes through [1-10], at 25.2° (the plane's inclination to (114))"]}, "boundary_energy_J_m2": {"r²SCAN": 2.905, "PBEsol": 2.794, "RPBE": 2.571}, "work_of_separation_J_m2": {"r²SCAN": 5.13, "PBEsol": 5.33, "RPBE": 4.46}, "agreement": "The methods agree on the sign of the boundary's energy, and span 11% of r²SCAN's value. The methods agree on the sign of the work of separation, and span 17% of r²SCAN's value.", "r²SCAN_plain_faces": {"about": "r²SCAN relaxed the perfect crystal's slab, 14 Å thick or more and in its smallest repeat, at the flat cut on this plane that the potential found weakest. Where the grains' planes differ, it's the mean of their two slabs. The work to those faces is the work of that cleaving less the boundary's energy.", "work_of_cleaving_the_perfect_crystal_J_m2": 8.14, "work_of_separation_to_those_faces_J_m2": 5.24}, "r²SCAN_form": {"about": "A bond joins atoms within 3.83 Å. An atom is disturbed if its nearest shells, of twelve or more atoms, lie, as a root mean square, over a tenth of the shortest bond from their places in either grain. A hole's radius is the distance from its middle to the nearest nucleus. Counts are for one boundary.", "excess_volume_A3_per_A2": 0.35, "repeat_in_coincidence_cells": 1, "repeat's_area_A2": 70.7, "the_boundary's_plane_is": "no mirror or glide plane", "disturbed_atoms_per_nm2": 32.6, "net_bonds_missing_per_nm2": 17.0, "bonds_cut_in_separation_per_nm2": 53.8, "shortest_distances_A": {"bicrystal": {"W–W": 2.48}, "bulk": {"W–W": 2.74}}, "roomiest_hole's_radius_A": {"bicrystal": 2.26, "bulk": 1.77}}, "r²SCAN_sites": {"about": "The 12 most disturbed of the boundary's unlike sites, and then the bulk's.", "columns": ["element", "height_over_the_boundary_A", "in_each_repeat", "bonds", "shortest_bond_A", "mean_bond_A", "voronoi_volume_A3", "bader_charge_e"], "rows": [["W", 0.28, 1, 11, 2.58, 2.81, 15.7, -0.27], ["W", -0.19, 1, 11, 2.61, 2.89, 16.9, -0.2], ["W", -1.65, 1, 11, 2.66, 2.83, 16.5, -0.19], ["W", -0.82, 1, 12, 2.59, 2.9, 16.6, -0.19], ["W", 0.83, 1, 12, 2.48, 2.88, 15.6, -0.18], ["W", -1.84, 1, 13, 2.73, 3.04, 18.6, -0.02], ["W", -0.39, 1, 13, 2.67, 2.99, 17.8, 0.12], ["W", -0.93, 1, 16, 2.71, 3.15, 19.7, 0.29], ["W", -0.77, 1, 13, 2.67, 2.96, 16.5, -0.13], ["W", 0.66, 1, 14, 2.71, 3.03, 18.2, 0.14], ["W", 1.82, 1, 16, 2.66, 3.16, 19.0, 0.2], ["W", 0.95, 1, 13, 2.59, 3.03, 18.5, 0.14], ["W", "bulk", null, 14, 2.74, 2.93, 15.9, 0.0]]}, "r²SCAN_other_forms": [{"repeat_in_coincidence_cells": 1, "boundary_energy_J_m2": 2.907, "excess_volume_A3_per_A2": 0.35}, {"repeat_in_coincidence_cells": 1, "boundary_energy_J_m2": 2.95, "excess_volume_A3_per_A2": 0.34}], "r²SCAN_structure": {"about": "The relaxed bicrystal, in Cartesian Å. One boundary lies at z = 13.30, and the other at about 0.", "cell": [[4.482, 0.0, 0.0], [0.0, 15.766, 0.0], [-2.241, 0.619, 26.597]], "atoms": ["W 3.36 6.09 0.31", "W 1.12 15.60 0.36", "W 3.36 8.93 0.47", "W 3.36 11.55 1.19", "W 1.12 2.36 1.19", "W 1.12 5.01 1.36", "W 3.36 14.30 1.38", "W 1.12 7.75 1.81", "W 3.36 1.18 2.07", "W 1.12 10.42 2.29", "W 1.12 13.17 2.54", "W 3.36 3.91 2.58", "W 3.36 6.62 2.94", "W 1.12 15.81 3.16", "W 3.36 9.31 3.34", "W 1.12 2.80 3.71", "W 3.36 12.04 3.80", "W 1.12 5.51 4.09", "W 3.36 14.72 4.22", "W 1.12 8.20 4.49", "W 3.36 1.66 4.78", "W 1.12 10.92 4.91", "W 3.36 4.39 5.23", "W 1.12 13.62 5.36", "W 3.36 7.09 5.65", "W 1.12 0.55 5.85", "W 3.36 9.79 6.05", "W 1.12 3.26 6.38", "W 3.36 12.50 6.46", "W 1.12 5.98 6.79", "W 3.36 15.22 6.98", "W 1.12 8.68 7.19", "W 3.36 2.15 7.48", "W 1.12 11.38 7.61", "W 3.36 4.85 7.92", "W 1.12 14.11 8.05", "W 3.36 7.57 8.34", "W 1.12 1.05 8.62", "W 3.36 10.25 8.75", "W 1.12 3.72 9.04", "W 3.36 12.96 9.13", "W 1.12 6.45 9.49", "W 3.36 15.72 9.68", "W 1.12 9.15 9.90", "W 1.12 11.86 10.25", "W 3.36 2.59 10.29", "W 3.36 5.34 10.55", "W 1.12 14.59 10.77", "W 3.36 8.01 11.02", "W 1.12 1.46 11.45", "W 3.36 10.75 11.48", "W 3.36 13.41 11.65", "W 1.12 4.22 11.65", "W 1.12 6.83 12.37", "W 3.36 15.93 12.48", "W 1.12 9.68 12.53", "W 1.12 12.32 12.91", "W 3.36 4.42 13.11", "W -1.12 8.63 13.58", "W 1.12 15.55 13.96", "W -1.12 13.33 14.12", "W -1.12 2.06 14.24", "W 1.12 4.26 14.52", "W -1.12 6.37 14.83", "W 1.12 8.57 15.06", "W -1.12 10.86 15.12", "W 1.12 13.15 15.53", "W -1.12 15.44 15.66", "W 1.12 1.84 15.82", "W -1.12 4.04 16.15", "W 1.12 6.26 16.37", "W -1.12 8.50 16.59", "W 1.12 10.72 16.74", "W -1.12 12.96 17.04", "W 1.12 15.22 17.23", "W -1.12 1.67 17.45", "W 1.12 3.88 17.70", "W -1.12 6.11 17.94", "W 1.12 8.35 18.16", "W -1.12 10.58 18.35", "W 1.12 12.81 18.60", "W -1.12 15.04 18.82", "W 1.12 1.51 19.03", "W -1.12 3.72 19.28", "W 1.12 5.96 19.51", "W -1.12 8.19 19.72", "W 1.12 10.43 19.92", "W -1.12 12.66 20.15", "W 1.12 14.88 20.40", "W -1.12 1.34 20.62", "W 1.12 3.57 20.84", "W -1.12 5.81 21.08", "W 1.12 8.04 21.27", "W -1.12 10.28 21.49", "W 1.12 12.51 21.74", "W -1.12 14.71 21.99", "W 1.12 1.17 22.20", "W -1.12 3.42 22.40", "W 1.12 5.66 22.69", "W -1.12 7.88 22.85", "W 1.12 10.12 23.06", "W -1.12 12.34 23.28", "W 1.12 14.55 23.61", "W -1.12 0.94 23.78", "W 1.12 3.23 23.90", "W -1.12 5.52 24.31", "W 1.12 7.82 24.38", "W -1.12 10.01 24.61", "W 1.12 12.13 24.91", "W -1.12 14.32 25.19", "W -1.12 3.05 25.31", "W 1.12 0.84 25.48", "W -1.12 7.75 25.85", "W -1.12 11.97 26.32", "W 1.12 4.06 26.53"]}, "notes_on_the_results": {"doubts": ["In r²SCAN the cleaved cell is spin-polarised."]}, "run_times": ["search for the boundary's low forms, on the learned potential NEP89 (in LAMMPS) and the learned potential PET-MAD, 2 runs: 503 to 527 s each on 16 vCPUs (AMD EPYC, Intel Xeon).", "r²SCAN relaxation of the bulk, in our DFT code (1 atoms): 18 s on 16 vCPUs (AMD EPYC).", "r²SCAN relaxation of one form of the boundary, with single points of it and of the perfect crystal, in our DFT code, 3 runs (114 to 115 atoms): 1,125 to 1,456 s each on 16 vCPUs (AMD EPYC 9755, Intel Xeon).", "r²SCAN relaxation of one form of the boundary, with single points of it and of the perfect crystal, in our DFT code (232 atoms): 3,229 s on 32 vCPUs (AMD EPYC 9755).", "r²SCAN single points of the bicrystal and the perfect crystal, in our DFT code, 3 runs (114 to 115 atoms): 1,642 to 4,230 s each on 32 vCPUs (Intel Xeon).", "search for the weakest cut, on the learned potential PET-MAD (115 atoms): 69 s on 16 vCPUs (AMD EPYC).", "r²SCAN relaxation and single point of the cleaved cell, in our DFT code, 2 runs (115 atoms): 1,905 to 3,668 s each on 32 vCPUs (AMD EPYC, AMD EPYC 9755).", "PBEsol relaxation of the bulk, in our DFT code (1 atoms): 13 s on 16 vCPUs (AMD EPYC).", "PBEsol single points of the bicrystal and the perfect crystal, in our DFT code, in which at least one calculation stopped for want of memory: 427 s on 16 vCPUs (AMD EPYC).", "PBEsol single points of the bicrystal and the perfect crystal, in our DFT code (115 atoms): 1,383 s on 32 vCPUs (Intel Xeon).", "PBEsol single point of the cleaved cell, in our DFT code (115 atoms): 792 s on 32 vCPUs (AMD EPYC 9755).", "RPBE relaxation of the bulk, in our DFT code (1 atoms): 14 s on 16 vCPUs (AMD EPYC).", "RPBE single points of the bicrystal and the perfect crystal, in our DFT code, in which at least one calculation stopped for want of memory: 776 s on 16 vCPUs (Intel Xeon).", "RPBE single points of the bicrystal and the perfect crystal, in our DFT code (115 atoms): 1,977 s on 32 vCPUs (AMD EPYC 9755).", "RPBE single point of the cleaved cell, in our DFT code (115 atoms): 1,193 s on 32 vCPUs (Intel Xeon).", "search for the perfect crystal's weakest flat cut, on the learned potential PET-MAD (63 atoms): 51 s on 8 vCPUs (Intel Xeon).", "r²SCAN relaxation and single point of the cleaved cell, in our DFT code, 2 runs (63 atoms): 1,997 to 2,932 s each on 16 vCPUs (Intel Xeon)."]}